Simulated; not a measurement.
{"material": "amorphous Dy₀.₇Ta₀.₃O₁.₃₁N₀.₃₃ on 4H-SiC", "family": "amorphous insulators on GaN and silicon carbide", "design": {"channel": "4H-SiC", "host": "Dy", "guest": "Ta", "share": 0.3, "nitrogen": 0.2}, "what": "one periodic stack of amorphous Dy₀.₇Ta₀.₃O₁.₃₁N₀.₃₃ and 4H-SiC(0001), with two interfaces", "formula": "Dy25Ta11C120H24N14O56Si120", "method": "Quenched from the melt with the learned potential PET-MAD, and partly relaxed in r²SCAN (our DFT code) with the channel's inner planes held. The barriers use this stack's line-up, HSE06 edges for the channel, and dielectric-dependent PBE0 edges for the vibrating glass. The channel is two mirrored halves, whose backs are capped with hydrogen and face each other across a gap.", "check_against_measurements": {"summary": "Barriers for holes were compared with 18 photoemission values from three groups, mostly of simple oxides on GaN. A change of insulator within one group's values was 0.63 eV off, against 1.03 eV for predicting no change, but among the metal oxides alone it was hardly better than predicting no change. Barriers for electrons failed the same check (1.6 eV off, no better than no change), and oxynitrides, the interface's own dipole and the other properties are unchecked.", "properties": {"barrier for holes": {"bar": "missed, with an error in a change of 0.63 eV, where 0.5 was allowed and predicting no change gives 1.03", "least_change_taken_as_resolved": "0.65 eV"}}, "failed": {"barrier for electrons": "an error in a change of 1.63 eV, against a bar of 0.50 and 1.60 for predicting no change"}}, "known_limit": "Against 12 measured cases on GaN and SiC, ten of this method's conduction edges were within about 0.8 eV, as often high as low. MgO's was about 3 eV too low, and that of an oxide of Al and Ti 1.5 eV too high. So a change in the barrier for electrons between insulators was no better than predicting none. Where our DFT code holds a lanthanide's 4f shell in the core, it uses pslibrary's PAW files with an added f projector. That projector was set by agreement with VASP, so a repeat in VASP isn't wholly independent.", "caveats": ["The learned potential treated Dy as Y. DFT has Dy with its 4f shell in the core, so the edges leave out any 4f levels.", "By our own rule, a cell is partly crystallised if its cations' strongest Bragg peak is over half a perfect crystal's. Glassy ones have 0.15 to 0.4 of it, and some lie between.", "The hybrid's gaps of these glasses can miss those of real films by about 2 eV either way. Silica's is 9.9 eV against a measured 8.9 (Afanas'ev and Stesmans, 2000), and MgO's barriers on GaN are 2.3 eV for holes and 0.1 for electrons, against a measured 1.2 and 2.8 (Supardan and colleagues, 2019)."], "quench_ps": 13.8, "partly_crystallised": false, "strongest_bragg_peak_of_the_cations": 0.286, "barriers_ev": {"electrons": -0.03, "holes": 1.529}, "r2scan_gap_at_one_k_point_ev": 1.544, "largest_force_left_ev_angstrom": 0.083, "structure_from_learned_potential": {"lattice_angstrom": [[9.228, 5.328, 0.0], [-9.228, 5.328, 0.0], [0.0, 0.0, 45.134]], "sites_fractional": [["Si", 0.0012, 0.5013, 0.6064], ["Si", 0.1674, 0.8352, 0.609], ["Si", 0.9967, 0.001, 0.608], ["Si", 0.1683, 0.336, 0.6083], ["Si", 0.3325, 0.6713, 0.6074], ["Si", 0.3318, 0.1712, 0.6062], ["Si", 0.5054, 0.5077, 0.6058], ["Si", 0.6669, 0.8379, 0.6075], ["Si", 0.5003, 0.0093, 0.6063], ["Si", 0.6699, 0.3396, 0.6074], ["Si", 0.8363, 0.6713, 0.6064], ["Si", 0.832, 0.1667, 0.6072], ["C", 0.1665, 0.6695, 0.5935], ["C", 0.331, 0.0025, 0.5933], ["C", 0.1643, 0.1688, 0.5936], ["C", 0.3353, 0.5041, 0.5941], ["C", 0.4994, 0.8388, 0.594], ["C", 0.5021, 0.3381, 0.5932], ["C", 0.6702, 0.6725, 0.5928], ["C", 0.8327, 0.0018, 0.593], ["C", 0.6681, 0.1726, 0.5933], ["C", 0.8352, 0.5033, 0.5932], ["C", 0.0026, 0.8369, 0.594], ["C", 0.0011, 0.3347, 0.5933], ["Si", 0.1666, 0.6673, 0.5515], ["Si", 0.3323, 0.9998, 0.5514], ["Si", 0.1657, 0.167, 0.5516], ["Si", 0.3333, 0.5004, 0.5516], ["Si", 0.4999, 0.8344, 0.5517], ["Si", 0.5005, 0.3341, 0.5512], ["Si", 0.6675, 0.6679, 0.5511], ["Si", 0.8333, 0.0003, 0.5515], ["Si", 0.667, 0.1678, 0.5513], ["Si", 0.8335, 0.5002, 0.5512], ["Si", 0.0007, 0.8341, 0.5518], ["Si", 0.0004, 0.3333, 0.5515], ["C", 0.1667, 0.5, 0.5376], ["C", 0.3333, 0.8333, 0.5376], ["C", 0.1667, 1.0, 0.5376], ["C", 0.3333, 0.3333, 0.5376], ["C", 0.5, 0.6667, 0.5376], ["C", 0.5, 0.1667, 0.5376], ["C", 0.6667, 0.5, 0.5376], ["C", 0.8333, 0.8333, 0.5376], ["C", 0.6667, 1.0, 0.5376], ["C", 0.8333, 0.3333, 0.5376], ["C", 0.0, 0.6667, 0.5376], ["C", 0.0, 0.1667, 0.5376], ["Si", 0.1667, 0.5, 0.4956], ["Si", 0.3333, 0.8333, 0.4956], ["Si", 0.1667, 1.0, 0.4956], ["Si", 0.3333, 0.3333, 0.4956], ["Si", 0.5, 0.6667, 0.4956], ["Si", 0.5, 0.1667, 0.4956], ["Si", 0.6667, 0.5, 0.4956], ["Si", 0.8333, 0.8333, 0.4956], ["Si", 0.6667, 1.0, 0.4956], ["Si", 0.8333, 0.3333, 0.4956], ["Si", 0.0, 0.6667, 0.4956], ["Si", 0.0, 0.1667, 0.4956], ["C", 0.1667, 0.6667, 0.4816], ["C", 0.3333, 0.0, 0.4816], ["C", 0.1667, 0.1667, 0.4816], ["C", 0.3333, 0.5, 0.4816], ["C", 0.5, 0.8333, 0.4816], ["C", 0.5, 0.3333, 0.4816], ["C", 0.6667, 0.6667, 0.4816], ["C", 0.8333, 0.0, 0.4816], ["C", 0.6667, 0.1667, 0.4816], ["C", 0.8333, 0.5, 0.4816], ["C", 0.0, 0.8333, 0.4816], ["C", 0.0, 0.3333, 0.4816], ["Si", 0.1667, 0.6667, 0.4398], ["Si", 0.3333, 0.0, 0.4398], ["Si", 0.1667, 0.1667, 0.4398], ["Si", 0.3333, 0.5, 0.4398], ["Si", 0.5, 0.8333, 0.4398], ["Si", 0.5, 0.3333, 0.4398], ["Si", 0.6667, 0.6667, 0.4398], ["Si", 0.8333, 0.0, 0.4398], ["Si", 0.6667, 0.1667, 0.4398], ["Si", 0.8333, 0.5, 0.4398], ["Si", 0.0, 0.8333, 0.4398], ["Si", 0.0, 0.3333, 0.4398], ["C", 1.0, 0.5, 0.426], ["C", 0.1667, 0.8333, 0.426], ["C", 0.0, 0.0, 0.426], ["C", 0.1667, 0.3333, 0.426], ["C", 0.3333, 0.6667, 0.426], ["C", 0.3333, 0.1667, 0.426], ["C", 0.5, 0.5, 0.426], ["C", 0.6667, 0.8333, 0.426], ["C", 0.5, 1.0, 0.426], ["C", 0.6667, 0.3333, 0.426], ["C", 0.8333, 0.6667, 0.426], ["C", 0.8333, 0.1667, 0.426], ["Si", 1.0, 0.5, 0.384], ["Si", 0.1667, 0.8333, 0.384], ["Si", 0.0, 0.0, 0.384], ["Si", 0.1667, 0.3333, 0.384], ["Si", 0.3333, 0.6667, 0.384], ["Si", 0.3333, 0.1667, 0.384], ["Si", 0.5, 0.5, 0.384], ["Si", 0.6667, 0.8333, 0.384], ["Si", 0.5, 1.0, 0.384], ["Si", 0.6667, 0.3333, 0.384], ["Si", 0.8333, 0.6667, 0.384], ["Si", 0.8333, 0.1667, 0.384], ["C", 0.1667, 0.6667, 0.3701], ["C", 0.3333, 0.0, 0.3701], ["C", 0.1667, 0.1667, 0.3701], ["C", 0.3333, 0.5, 0.3701], ["C", 0.5, 0.8333, 0.3701], ["C", 0.5, 0.3333, 0.3701], ["C", 0.6667, 0.6667, 0.3701], ["C", 0.8333, 0.0, 0.3701], ["C", 0.6667, 0.1667, 0.3701], ["C", 0.8333, 0.5, 0.3701], ["C", 0.0, 0.8333, 0.3701], ["C", 0.0, 0.3333, 0.3701], ["H", 0.1667, 0.6667, 0.3463], ["H", 0.3333, 0.0, 0.3463], ["H", 0.1667, 0.1667, 0.3463], ["H", 0.3333, 0.5, 0.3463], ["H", 0.5, 0.8333, 0.3463], ["H", 0.5, 0.3333, 0.3463], ["H", 0.6667, 0.6667, 0.3463], ["H", 0.8333, 0.0, 0.3463], ["H", 0.6667, 0.1667, 0.3463], ["H", 0.8333, 0.5, 0.3463], ["H", 0.0, 0.8333, 0.3463], ["H", 0.0, 0.3333, 0.3463], ["Si", 0.9977, 0.5023, 0.9988], ["Si", 0.159, 0.8374, 0.0011], ["Si", 0.0007, 0.0032, 0.9996], ["Si", 0.166, 0.3342, 0.9974], ["Si", 0.3323, 0.6644, 0.0021], ["Si", 0.3299, 0.1612, 1.0], ["Si", 0.4986, 0.5007, 0.0006], ["Si", 0.6637, 0.8319, 0.0007], ["Si", 0.4925, 0.9923, 0.9996], ["Si", 0.664, 0.3344, 0.9979], ["Si", 0.8288, 0.6671, 0.9987], ["Si", 0.8295, 0.165, 0.9976], ["C", 0.164, 0.6692, 0.0132], ["C", 0.3299, 0.9975, 0.0145], ["C", 0.1662, 0.1676, 0.0135], ["C", 0.3307, 0.4974, 0.0145], ["C", 0.4985, 0.8319, 0.0149], ["C", 0.4972, 0.3315, 0.013], ["C", 0.6644, 0.6663, 0.0143], ["C", 0.8323, 0.0011, 0.0129], ["C", 0.6624, 0.1647, 0.012], ["C", 0.8306, 0.5, 0.0129], ["C", 0.9937, 0.8342, 0.0143], ["C", 0.997, 0.3333, 0.0121], ["Si", 0.1658, 0.667, 0.0556], ["Si", 0.3329, 0.9997, 0.056], ["Si", 0.1667, 0.1671, 0.0554], ["Si", 0.3327, 0.4989, 0.0559], ["Si", 0.5001, 0.8333, 0.0562], ["Si", 0.4996, 0.3329, 0.0553], ["Si", 0.6664, 0.6666, 0.0558], ["Si", 0.8335, 0.0007, 0.0553], ["Si", 0.6664, 0.1667, 0.0548], ["Si", 0.8327, 0.4996, 0.0551], ["Si", 0.9986, 0.8335, 0.0559], ["Si", 0.9992, 0.3331, 0.0547], ["C", 0.1667, 0.5, 0.0696], ["C", 0.3333, 0.8333, 0.0696], ["C", 0.1667, 1.0, 0.0696], ["C", 0.3333, 0.3333, 0.0696], ["C", 0.5, 0.6667, 0.0696], ["C", 0.5, 0.1667, 0.0696], ["C", 0.6667, 0.5, 0.0696], ["C", 0.8333, 0.8333, 0.0696], ["C", 0.6667, 1.0, 0.0696], ["C", 0.8333, 0.3333, 0.0696], ["C", 0.0, 0.6667, 0.0696], ["C", 0.0, 0.1667, 0.0696], ["Si", 0.1667, 0.5, 0.1116], ["Si", 0.3333, 0.8333, 0.1116], ["Si", 0.1667, 1.0, 0.1116], ["Si", 0.3333, 0.3333, 0.1116], ["Si", 0.5, 0.6667, 0.1116], ["Si", 0.5, 0.1667, 0.1116], ["Si", 0.6667, 0.5, 0.1116], ["Si", 0.8333, 0.8333, 0.1116], ["Si", 0.6667, 1.0, 0.1116], ["Si", 0.8333, 0.3333, 0.1116], ["Si", 0.0, 0.6667, 0.1116], ["Si", 0.0, 0.1667, 0.1116], ["C", 0.1667, 0.6667, 0.1255], ["C", 0.3333, 0.0, 0.1255], ["C", 0.1667, 0.1667, 0.1255], ["C", 0.3333, 0.5, 0.1255], ["C", 0.5, 0.8333, 0.1255], ["C", 0.5, 0.3333, 0.1255], ["C", 0.6667, 0.6667, 0.1255], ["C", 0.8333, 0.0, 0.1255], ["C", 0.6667, 0.1667, 0.1255], ["C", 0.8333, 0.5, 0.1255], ["C", 0.0, 0.8333, 0.1255], ["C", 0.0, 0.3333, 0.1255], ["Si", 0.1667, 0.6667, 0.1674], ["Si", 0.3333, 0.0, 0.1674], ["Si", 0.1667, 0.1667, 0.1674], ["Si", 0.3333, 0.5, 0.1674], ["Si", 0.5, 0.8333, 0.1674], ["Si", 0.5, 0.3333, 0.1674], ["Si", 0.6667, 0.6667, 0.1674], ["Si", 0.8333, 0.0, 0.1674], ["Si", 0.6667, 0.1667, 0.1674], ["Si", 0.8333, 0.5, 0.1674], ["Si", 0.0, 0.8333, 0.1674], ["Si", 0.0, 0.3333, 0.1674], ["C", 1.0, 0.5, 0.1812], ["C", 0.1667, 0.8333, 0.1812], ["C", 0.0, 0.0, 0.1812], ["C", 0.1667, 0.3333, 0.1812], ["C", 0.3333, 0.6667, 0.1812], ["C", 0.3333, 0.1667, 0.1812], ["C", 0.5, 0.5, 0.1812], ["C", 0.6667, 0.8333, 0.1812], ["C", 0.5, 1.0, 0.1812], ["C", 0.6667, 0.3333, 0.1812], ["C", 0.8333, 0.6667, 0.1812], ["C", 0.8333, 0.1667, 0.1812], ["Si", 1.0, 0.5, 0.2231], ["Si", 0.1667, 0.8333, 0.2231], ["Si", 0.0, 0.0, 0.2231], ["Si", 0.1667, 0.3333, 0.2231], ["Si", 0.3333, 0.6667, 0.2231], ["Si", 0.3333, 0.1667, 0.2231], ["Si", 0.5, 0.5, 0.2231], ["Si", 0.6667, 0.8333, 0.2231], ["Si", 0.5, 1.0, 0.2231], ["Si", 0.6667, 0.3333, 0.2231], ["Si", 0.8333, 0.6667, 0.2231], ["Si", 0.8333, 0.1667, 0.2231], ["C", 0.1667, 0.6667, 0.2371], ["C", 0.3333, 0.0, 0.2371], ["C", 0.1667, 0.1667, 0.2371], ["C", 0.3333, 0.5, 0.2371], ["C", 0.5, 0.8333, 0.2371], ["C", 0.5, 0.3333, 0.2371], ["C", 0.6667, 0.6667, 0.2371], ["C", 0.8333, 0.0, 0.2371], ["C", 0.6667, 0.1667, 0.2371], ["C", 0.8333, 0.5, 0.2371], ["C", 0.0, 0.8333, 0.2371], ["C", 0.0, 0.3333, 0.2371], ["H", 0.1667, 0.6667, 0.2608], ["H", 0.3333, 0.0, 0.2608], ["H", 0.1667, 0.1667, 0.2608], ["H", 0.3333, 0.5, 0.2608], ["H", 0.5, 0.8333, 0.2608], ["H", 0.5, 0.3333, 0.2608], ["H", 0.6667, 0.6667, 0.2608], ["H", 0.8333, 0.0, 0.2608], ["H", 0.6667, 0.1667, 0.2608], ["H", 0.8333, 0.5, 0.2608], ["H", 0.0, 0.8333, 0.2608], ["H", 0.0, 0.3333, 0.2608], ["N", 0.4727, 0.9707, 0.7505], ["O", 0.4742, 0.9717, 0.9638], ["Dy", 0.3197, 0.0297, 0.8677], ["Dy", 0.2449, 0.9459, 0.7375], ["O", 0.5454, 0.5566, 0.7572], ["Dy", 0.5975, 0.1419, 0.9322], ["O", 0.1056, 0.9011, 0.8451], ["O", 0.2264, 0.1496, 0.902], ["N", 0.2931, 0.4383, 0.721], ["O", 0.2247, 0.4936, 0.8345], ["O", 0.5595, 0.6579, 0.8426], ["Ta", 0.641, 0.1347, 0.7365], ["O", 0.9966, 0.4297, 0.6992], ["N", 0.6662, 0.3528, 0.6468], ["Ta", 0.6736, 0.5116, 0.6683], ["O", 0.8244, 0.1554, 0.9604], ["O", 0.664, 0.8389, 0.6432], ["N", 0.5028, 0.3699, 0.6932], ["O", 0.9889, 0.9943, 0.6442], ["O", 0.3517, 0.7049, 0.9021], ["Ta", 0.5886, 0.2789, 0.8354], ["Dy", 0.8215, 0.9614, 0.9309], ["O", 0.4044, 0.4743, 0.9012], ["Dy", 0.4958, 0.7459, 0.744], ["Dy", 0.0052, 0.3464, 0.9324], ["O", 0.7137, 0.514, 0.8828], ["N", 0.0314, 0.6167, 0.8177], ["O", 0.8086, 0.1385, 0.7512], ["Dy", 0.9211, 0.9447, 0.8625], ["N", 0.0309, 0.8897, 0.712], ["Dy", 0.4932, 0.667, 0.9349], ["O", 0.2834, 0.9424, 0.9123], ["O", 0.3291, 0.674, 0.6438], ["O", 0.6618, 0.3371, 0.9614], ["O", 0.8326, 0.6587, 0.643], ["Dy", 0.367, 0.5338, 0.6739], ["Dy", 0.8283, 0.0889, 0.8036], ["O", 0.527, 0.529, 0.643], ["O", 0.4902, 0.7558, 0.6958], ["O", 0.6663, 0.4641, 0.8132], ["Ta", 0.4832, 0.1884, 0.6679], ["O", 0.886, 0.6939, 0.7697], ["Dy", 0.5417, 0.8411, 0.8711], ["Dy", 0.6576, 0.6714, 0.7998], ["O", 0.8723, 0.8331, 0.8161], ["N", 0.803, 0.5947, 0.7024], ["Dy", 0.2303, 0.7426, 0.9384], ["Ta", 0.5579, 0.5349, 0.8732], ["Dy", 0.8117, 0.2019, 0.8734], ["Ta", 0.1578, 0.5471, 0.8013], ["Ta", 0.4264, 0.3811, 0.7329], ["O", 0.6583, 0.3105, 0.7495], ["Dy", 0.048, 0.3229, 0.7337], ["Dy", 0.3391, 0.3198, 0.9385], ["Dy", 0.8351, 0.5409, 0.9274], ["O", 0.6596, 0.8285, 0.9643], ["Ta", 0.0331, 0.7959, 0.8093], ["N", 0.8292, 0.1663, 0.645], ["Dy", 0.4317, 0.9192, 0.8001], ["O", 0.5628, 0.1825, 0.8735], ["O", 0.6272, 0.0982, 0.695], ["O", 0.3232, 0.1428, 0.9634], ["O", 0.0052, 0.5166, 0.962], ["O", 0.0498, 0.6305, 0.9077], ["O", 0.7371, 0.9903, 0.8466], ["N", 0.0218, 0.3951, 0.7782], ["N", 0.3368, 0.1763, 0.644], ["O", 0.3371, 0.6619, 0.9661], ["O", 0.357, 0.8474, 0.8476], ["Dy", 0.1401, 0.0867, 0.6783], ["O", 0.8248, 0.6683, 0.9631], ["O", 0.01, 0.0094, 0.9625], ["O", 0.0659, 0.3972, 0.8834], ["O", 0.344, 0.0503, 0.6947], ["O", 0.9486, 0.125, 0.8957], ["O", 0.1435, 0.8509, 0.9646], ["O", 0.6213, 0.8627, 0.7883], ["O", 0.6543, 0.0068, 0.9053], ["O", 0.3173, 0.6888, 0.7794], ["O", 0.4383, 0.349, 0.8539], ["O", 0.4986, 0.0352, 0.6428], ["O", 0.8002, 0.319, 0.9124], ["Dy", 0.3772, 0.856, 0.6761], ["Dy", 0.1806, 0.2978, 0.8653], ["N", 0.1706, 0.3441, 0.6472], ["O", 0.0213, 0.1489, 0.8343], ["O", 0.6501, 0.7373, 0.8973], ["O", 0.196, 0.8931, 0.7855], ["Dy", 0.024, 0.6576, 0.68], ["Dy", 0.8205, 0.4349, 0.7847], ["Dy", 0.1647, 0.6257, 0.8704], ["O", 0.2088, 0.7558, 0.7085], ["O", 0.3073, 0.1911, 0.7445], ["O", 0.7372, 0.8362, 0.7249], ["N", 0.1714, 0.3375, 0.9598], ["Dy", 0.7514, 0.9725, 0.6801], ["O", 0.4265, 0.1199, 0.8195], ["O", 0.5007, 0.505, 0.964], ["O", 0.1702, 0.8254, 0.6456], ["Ta", 0.8569, 0.7539, 0.7293], ["Ta", 0.9918, 0.3166, 0.6642], ["Ta", 0.1333, 0.9795, 0.931], ["N", 0.7393, 0.2458, 0.8202], ["N", 0.9716, 0.8779, 0.9086], ["O", 0.999, 0.493, 0.6433], ["O", 0.9844, 0.1679, 0.6945]]}, "structure_after_r2scan": {"lattice_angstrom": [[9.228, 5.328, 0.0], [-9.228, 5.328, 0.0], [0.0, 0.0, 45.134]], "sites_fractional": [["Si", 0.0017, 0.4997, 0.607], ["Si", 0.168, 0.8346, 0.6094], ["Si", 0.9953, 0.9977, 0.6083], ["Si", 0.1698, 0.3353, 0.6081], ["Si", 0.3334, 0.6696, 0.6083], ["Si", 0.3314, 0.1691, 0.606], ["Si", 0.5073, 0.5067, 0.6061], ["Si", 0.6658, 0.8365, 0.6074], ["Si", 0.5012, 0.0077, 0.606], ["Si", 0.6711, 0.3377, 0.607], ["Si", 0.8365, 0.6703, 0.6064], ["Si", 0.8338, 0.1652, 0.6076], ["C", 0.1672, 0.6682, 0.5942], ["C", 0.3319, 0.0014, 0.5933], ["C", 0.1637, 0.1665, 0.5938], ["C", 0.3371, 0.5036, 0.5943], ["C", 0.4987, 0.8372, 0.5939], ["C", 0.5022, 0.3365, 0.5933], ["C", 0.6706, 0.6718, 0.5928], ["C", 0.8327, 1.0, 0.5931], ["C", 0.6697, 0.1709, 0.5933], ["C", 0.8363, 0.5027, 0.5933], ["C", 0.0029, 0.8358, 0.5941], ["C", 0.0019, 0.3342, 0.5934], ["Si", 0.1668, 0.6671, 0.5519], ["Si", 0.3323, 0.9995, 0.5515], ["Si", 0.1654, 0.1663, 0.5517], ["Si", 0.3338, 0.5006, 0.5518], ["Si", 0.4995, 0.8339, 0.5517], ["Si", 0.5006, 0.3338, 0.5513], ["Si", 0.6676, 0.6679, 0.5512], ["Si", 0.8334, 0.9999, 0.5515], ["Si", 0.6675, 0.1676, 0.5513], ["Si", 0.8338, 0.5001, 0.5513], ["Si", 0.0008, 0.8339, 0.5518], ["Si", 0.0004, 0.3332, 0.5516], ["C", 0.1667, 0.5, 0.5376], ["C", 0.3333, 0.8333, 0.5376], ["C", 0.1667, 1.0, 0.5376], ["C", 0.3333, 0.3333, 0.5376], ["C", 0.5, 0.6667, 0.5376], ["C", 0.5, 0.1667, 0.5376], ["C", 0.6667, 0.5, 0.5376], ["C", 0.8333, 0.8333, 0.5376], ["C", 0.6667, 1.0, 0.5376], ["C", 0.8333, 0.3333, 0.5376], ["C", 0.0, 0.6667, 0.5376], ["C", 0.0, 0.1667, 0.5376], ["Si", 0.1667, 0.5, 0.4956], ["Si", 0.3333, 0.8333, 0.4956], ["Si", 0.1667, 1.0, 0.4956], ["Si", 0.3333, 0.3333, 0.4956], ["Si", 0.5, 0.6667, 0.4956], ["Si", 0.5, 0.1667, 0.4956], ["Si", 0.6667, 0.5, 0.4956], ["Si", 0.8333, 0.8333, 0.4956], ["Si", 0.6667, 1.0, 0.4956], ["Si", 0.8333, 0.3333, 0.4956], ["Si", 0.0, 0.6667, 0.4956], ["Si", 0.0, 0.1667, 0.4956], ["C", 0.1667, 0.6667, 0.4816], ["C", 0.3333, 0.0, 0.4816], ["C", 0.1667, 0.1667, 0.4816], ["C", 0.3333, 0.5, 0.4816], ["C", 0.5, 0.8333, 0.4816], ["C", 0.5, 0.3333, 0.4816], ["C", 0.6667, 0.6667, 0.4816], ["C", 0.8333, 0.0, 0.4816], ["C", 0.6667, 0.1667, 0.4816], ["C", 0.8333, 0.5, 0.4816], ["C", 0.0, 0.8333, 0.4816], ["C", 0.0, 0.3333, 0.4816], ["Si", 0.1667, 0.6667, 0.4398], ["Si", 0.3333, 0.0, 0.4398], ["Si", 0.1667, 0.1667, 0.4398], ["Si", 0.3333, 0.5, 0.4398], ["Si", 0.5, 0.8333, 0.4398], ["Si", 0.5, 0.3333, 0.4398], ["Si", 0.6667, 0.6667, 0.4398], ["Si", 0.8333, 0.0, 0.4398], ["Si", 0.6667, 0.1667, 0.4398], ["Si", 0.8333, 0.5, 0.4398], ["Si", 0.0, 0.8333, 0.4398], ["Si", 0.0, 0.3333, 0.4398], ["C", 1.0, 0.5, 0.426], ["C", 0.1667, 0.8333, 0.426], ["C", 0.0, 0.0, 0.426], ["C", 0.1667, 0.3333, 0.426], ["C", 0.3333, 0.6667, 0.426], ["C", 0.3333, 0.1667, 0.426], ["C", 0.5, 0.5, 0.426], ["C", 0.6667, 0.8333, 0.426], ["C", 0.5, 1.0, 0.426], ["C", 0.6667, 0.3333, 0.426], ["C", 0.8333, 0.6667, 0.426], ["C", 0.8333, 0.1667, 0.426], ["Si", 1.0, 0.5, 0.384], ["Si", 0.1667, 0.8333, 0.384], ["Si", 0.0, 0.0, 0.384], ["Si", 0.1667, 0.3333, 0.384], ["Si", 0.3333, 0.6667, 0.384], ["Si", 0.3333, 0.1667, 0.384], ["Si", 0.5, 0.5, 0.384], ["Si", 0.6667, 0.8333, 0.384], ["Si", 0.5, 1.0, 0.384], ["Si", 0.6667, 0.3333, 0.384], ["Si", 0.8333, 0.6667, 0.384], ["Si", 0.8333, 0.1667, 0.384], ["C", 0.1667, 0.6667, 0.3701], ["C", 0.3333, 0.0, 0.3701], ["C", 0.1667, 0.1667, 0.3701], ["C", 0.3333, 0.5, 0.3701], ["C", 0.5, 0.8333, 0.3701], ["C", 0.5, 0.3333, 0.3701], ["C", 0.6667, 0.6667, 0.3701], ["C", 0.8333, 0.0, 0.3701], ["C", 0.6667, 0.1667, 0.3701], ["C", 0.8333, 0.5, 0.3701], ["C", 0.0, 0.8333, 0.3701], ["C", 0.0, 0.3333, 0.3701], ["H", 0.1667, 0.6667, 0.3463], ["H", 0.3333, 0.0, 0.3463], ["H", 0.1667, 0.1667, 0.3463], ["H", 0.3333, 0.5, 0.3463], ["H", 0.5, 0.8333, 0.3463], ["H", 0.5, 0.3333, 0.3463], ["H", 0.6667, 0.6667, 0.3463], ["H", 0.8333, 0.0, 0.3463], ["H", 0.6667, 0.1667, 0.3463], ["H", 0.8333, 0.5, 0.3463], ["H", 0.0, 0.8333, 0.3463], ["H", 0.0, 0.3333, 0.3463], ["Si", 0.9985, 0.4995, 0.9993], ["Si", 0.1605, 0.8344, 0.0013], ["Si", 0.0018, 0.9999, 0.9996], ["Si", 0.1678, 0.3314, 0.9976], ["Si", 0.3343, 0.6625, 0.0024], ["Si", 0.3305, 0.158, 0.0006], ["Si", 0.4995, 0.4978, 0.001], ["Si", 0.6641, 0.8295, 0.0007], ["Si", 0.4919, 0.9891, 0.0002], ["Si", 0.6653, 0.3326, 0.9983], ["Si", 0.8296, 0.6647, 0.9989], ["Si", 0.8301, 0.1623, 0.9979], ["C", 0.1655, 0.6668, 0.0133], ["C", 0.3302, 0.9949, 0.015], ["C", 0.1664, 0.1648, 0.0136], ["C", 0.3318, 0.4953, 0.0146], ["C", 0.4996, 0.8299, 0.0152], ["C", 0.4981, 0.3291, 0.0132], ["C", 0.6651, 0.6643, 0.0142], ["C", 0.8333, 0.9987, 0.0127], ["C", 0.6631, 0.1626, 0.012], ["C", 0.8317, 0.4982, 0.0131], ["C", 0.995, 0.8317, 0.0142], ["C", 0.9979, 0.3307, 0.012], ["Si", 0.1661, 0.6668, 0.0556], ["Si", 0.3327, 0.9991, 0.0562], ["Si", 0.1665, 0.1665, 0.0554], ["Si", 0.3329, 0.4986, 0.0559], ["Si", 0.5002, 0.8329, 0.0563], ["Si", 0.4997, 0.3325, 0.0554], ["Si", 0.6664, 0.6662, 0.0558], ["Si", 0.8336, 0.0001, 0.0552], ["Si", 0.6663, 0.1662, 0.0548], ["Si", 0.8328, 0.4994, 0.0552], ["Si", 0.9988, 0.8331, 0.0558], ["Si", 0.9994, 0.3325, 0.0548], ["C", 0.1667, 0.5, 0.0696], ["C", 0.3333, 0.8333, 0.0696], ["C", 0.1667, 1.0, 0.0696], ["C", 0.3333, 0.3333, 0.0696], ["C", 0.5, 0.6667, 0.0696], ["C", 0.5, 0.1667, 0.0696], ["C", 0.6667, 0.5, 0.0696], ["C", 0.8333, 0.8333, 0.0696], ["C", 0.6667, 1.0, 0.0696], ["C", 0.8333, 0.3333, 0.0696], ["C", 0.0, 0.6667, 0.0696], ["C", 0.0, 0.1667, 0.0696], ["Si", 0.1667, 0.5, 0.1116], ["Si", 0.3333, 0.8333, 0.1116], ["Si", 0.1667, 1.0, 0.1116], ["Si", 0.3333, 0.3333, 0.1116], ["Si", 0.5, 0.6667, 0.1116], ["Si", 0.5, 0.1667, 0.1116], ["Si", 0.6667, 0.5, 0.1116], ["Si", 0.8333, 0.8333, 0.1116], ["Si", 0.6667, 1.0, 0.1116], ["Si", 0.8333, 0.3333, 0.1116], ["Si", 0.0, 0.6667, 0.1116], ["Si", 0.0, 0.1667, 0.1116], ["C", 0.1667, 0.6667, 0.1255], ["C", 0.3333, 0.0, 0.1255], ["C", 0.1667, 0.1667, 0.1255], ["C", 0.3333, 0.5, 0.1255], ["C", 0.5, 0.8333, 0.1255], ["C", 0.5, 0.3333, 0.1255], ["C", 0.6667, 0.6667, 0.1255], ["C", 0.8333, 0.0, 0.1255], ["C", 0.6667, 0.1667, 0.1255], ["C", 0.8333, 0.5, 0.1255], ["C", 0.0, 0.8333, 0.1255], ["C", 0.0, 0.3333, 0.1255], ["Si", 0.1667, 0.6667, 0.1674], ["Si", 0.3333, 0.0, 0.1674], ["Si", 0.1667, 0.1667, 0.1674], ["Si", 0.3333, 0.5, 0.1674], ["Si", 0.5, 0.8333, 0.1674], ["Si", 0.5, 0.3333, 0.1674], ["Si", 0.6667, 0.6667, 0.1674], ["Si", 0.8333, 0.0, 0.1674], ["Si", 0.6667, 0.1667, 0.1674], ["Si", 0.8333, 0.5, 0.1674], ["Si", 0.0, 0.8333, 0.1674], ["Si", 0.0, 0.3333, 0.1674], ["C", 1.0, 0.5, 0.1812], ["C", 0.1667, 0.8333, 0.1812], ["C", 0.0, 0.0, 0.1812], ["C", 0.1667, 0.3333, 0.1812], ["C", 0.3333, 0.6667, 0.1812], ["C", 0.3333, 0.1667, 0.1812], ["C", 0.5, 0.5, 0.1812], ["C", 0.6667, 0.8333, 0.1812], ["C", 0.5, 1.0, 0.1812], ["C", 0.6667, 0.3333, 0.1812], ["C", 0.8333, 0.6667, 0.1812], ["C", 0.8333, 0.1667, 0.1812], ["Si", 1.0, 0.5, 0.2231], ["Si", 0.1667, 0.8333, 0.2231], ["Si", 0.0, 0.0, 0.2231], ["Si", 0.1667, 0.3333, 0.2231], ["Si", 0.3333, 0.6667, 0.2231], ["Si", 0.3333, 0.1667, 0.2231], ["Si", 0.5, 0.5, 0.2231], ["Si", 0.6667, 0.8333, 0.2231], ["Si", 0.5, 1.0, 0.2231], ["Si", 0.6667, 0.3333, 0.2231], ["Si", 0.8333, 0.6667, 0.2231], ["Si", 0.8333, 0.1667, 0.2231], ["C", 0.1667, 0.6667, 0.2371], ["C", 0.3333, 0.0, 0.2371], ["C", 0.1667, 0.1667, 0.2371], ["C", 0.3333, 0.5, 0.2371], ["C", 0.5, 0.8333, 0.2371], ["C", 0.5, 0.3333, 0.2371], ["C", 0.6667, 0.6667, 0.2371], ["C", 0.8333, 0.0, 0.2371], ["C", 0.6667, 0.1667, 0.2371], ["C", 0.8333, 0.5, 0.2371], ["C", 0.0, 0.8333, 0.2371], ["C", 0.0, 0.3333, 0.2371], ["H", 0.1667, 0.6667, 0.2608], ["H", 0.3333, 0.0, 0.2608], ["H", 0.1667, 0.1667, 0.2608], ["H", 0.3333, 0.5, 0.2608], ["H", 0.5, 0.8333, 0.2608], ["H", 0.5, 0.3333, 0.2608], ["H", 0.6667, 0.6667, 0.2608], ["H", 0.8333, 0.0, 0.2608], ["H", 0.6667, 0.1667, 0.2608], ["H", 0.8333, 0.5, 0.2608], ["H", 0.0, 0.8333, 0.2608], ["H", 0.0, 0.3333, 0.2608], ["N", 0.49, 0.9597, 0.7513], ["O", 0.4725, 0.9659, 0.9646], ["Dy", 0.3292, 0.0219, 0.8682], ["Dy", 0.2642, 0.9401, 0.7379], ["O", 0.5567, 0.5445, 0.7578], ["Dy", 0.6171, 0.1355, 0.9351], ["O", 0.1163, 0.8877, 0.8456], ["O", 0.2314, 0.1402, 0.9013], ["N", 0.3042, 0.4325, 0.7224], ["O", 0.2326, 0.4788, 0.8351], ["O", 0.568, 0.6446, 0.8432], ["Ta", 0.6609, 0.1163, 0.7366], ["O", 0.0135, 0.4248, 0.7004], ["N", 0.67, 0.3476, 0.6466], ["Ta", 0.6827, 0.5073, 0.6684], ["O", 0.8241, 0.153, 0.9604], ["O", 0.6568, 0.8369, 0.6432], ["N", 0.5084, 0.3682, 0.693], ["O", 0.9822, 0.986, 0.6449], ["O", 0.3547, 0.6947, 0.9024], ["Ta", 0.5956, 0.2609, 0.834], ["Dy", 0.8252, 0.9457, 0.9304], ["O", 0.4072, 0.4646, 0.901], ["Dy", 0.5056, 0.7294, 0.7447], ["Dy", 0.0114, 0.3463, 0.9324], ["O", 0.7174, 0.5045, 0.8849], ["N", 0.0442, 0.6057, 0.8184], ["O", 0.826, 0.1198, 0.7522], ["Dy", 0.9279, 0.9301, 0.8627], ["N", 0.0458, 0.877, 0.7127], ["Dy", 0.4959, 0.6582, 0.9356], ["O", 0.2831, 0.9292, 0.912], ["O", 0.3328, 0.6707, 0.6449], ["O", 0.6673, 0.3354, 0.9616], ["O", 0.8328, 0.6588, 0.643], ["Dy", 0.3718, 0.5211, 0.6745], ["Dy", 0.8391, 0.0735, 0.8042], ["O", 0.5315, 0.5238, 0.6431], ["O", 0.5007, 0.7338, 0.6966], ["O", 0.676, 0.4493, 0.8133], ["Ta", 0.4832, 0.1853, 0.6662], ["O", 0.8963, 0.679, 0.7699], ["Dy", 0.5493, 0.8285, 0.8718], ["Dy", 0.6682, 0.6577, 0.8007], ["O", 0.882, 0.8159, 0.8168], ["N", 0.8167, 0.5854, 0.7018], ["Dy", 0.2314, 0.7338, 0.9387], ["Ta", 0.5604, 0.5181, 0.8736], ["Dy", 0.8162, 0.1889, 0.8739], ["Ta", 0.1698, 0.5361, 0.802], ["Ta", 0.4349, 0.372, 0.7332], ["O", 0.6804, 0.2946, 0.7481], ["Dy", 0.0624, 0.3131, 0.7342], ["Dy", 0.3416, 0.3115, 0.9389], ["Dy", 0.838, 0.5319, 0.9286], ["O", 0.6595, 0.8258, 0.9642], ["Ta", 0.0459, 0.784, 0.8096], ["N", 0.8367, 0.1638, 0.6454], ["Dy", 0.4466, 0.906, 0.8011], ["O", 0.5743, 0.1714, 0.8722], ["O", 0.646, 0.0606, 0.696], ["O", 0.3245, 0.1373, 0.9641], ["O", 0.0059, 0.5106, 0.9625], ["O", 0.0528, 0.6074, 0.9086], ["O", 0.7451, 0.9757, 0.8469], ["N", 0.0325, 0.3858, 0.7787], ["N", 0.3326, 0.1715, 0.6443], ["O", 0.3416, 0.6583, 0.9664], ["O", 0.3663, 0.837, 0.8479], ["Dy", 0.1423, 0.0677, 0.6781], ["O", 0.8258, 0.6649, 0.9632], ["O", 0.012, 0.003, 0.9622], ["O", 0.0687, 0.3829, 0.883], ["O", 0.3689, 0.0518, 0.6955], ["O", 0.9529, 0.1103, 0.8949], ["O", 0.1465, 0.8446, 0.9646], ["O", 0.6328, 0.8467, 0.789], ["O", 0.6613, 0.9972, 0.9055], ["O", 0.3298, 0.6772, 0.7801], ["O", 0.4455, 0.3321, 0.8544], ["O", 0.5025, 0.0354, 0.6426], ["O", 0.8067, 0.3109, 0.9122], ["Dy", 0.4121, 0.8565, 0.6772], ["Dy", 0.1838, 0.2823, 0.8657], ["N", 0.1741, 0.3429, 0.6466], ["O", 0.0312, 0.1315, 0.834], ["O", 0.6566, 0.7291, 0.8983], ["O", 0.2074, 0.8806, 0.7854], ["Dy", 0.0442, 0.6587, 0.6803], ["Dy", 0.8323, 0.4223, 0.7844], ["Dy", 0.1704, 0.6135, 0.8707], ["O", 0.2344, 0.7567, 0.7079], ["O", 0.3167, 0.1806, 0.7442], ["O", 0.7515, 0.822, 0.7245], ["N", 0.1755, 0.3319, 0.9599], ["Dy", 0.7774, 0.9618, 0.6793], ["O", 0.4338, 0.103, 0.8183], ["O", 0.5011, 0.497, 0.9643], ["O", 0.1708, 0.8308, 0.646], ["Ta", 0.8698, 0.7403, 0.7297], ["Ta", 0.9988, 0.3118, 0.6647], ["Ta", 0.1377, 0.9717, 0.931], ["N", 0.7466, 0.2273, 0.8192], ["N", 0.9763, 0.8631, 0.909], ["O", 0.0009, 0.4881, 0.6439], ["O", 0.0004, 0.1621, 0.6941]]}, "definitions": "The barrier for holes is the channel's valence edge less the insulator's, and that for electrons is the insulator's conduction edge less the channel's. By our own rule, the glass's valence edge passes over one filled level for every 20 anions, which in oxides usually puts it 0.2 to 0.7 eV under the highest, and with nitrogen can put it further. Its conduction edge passes over up to as many empty levels that are spread over fewer than ten atoms.", "run_times": ["r²SCAN and HSE06 on the channel's crystal in our DFT code (8 atoms): 8 s on 16 vCPUs (Intel Xeon).", "melt, quench and vibrations of the glass with PET-MAD, 6 runs (98 atoms): 1,190 to 1,310 s each on 4 vCPUs (Intel Xeon).", "r²SCAN relaxation of the glass in our DFT code, 6 runs (98 atoms): 149 to 1,296 s each on 16 vCPUs (Intel Xeon).", "levels of the glass in our DFT code, once with HSE06 and twice with dielectric-dependent PBE0, 6 runs (98 atoms): 346 to 467 s each on 16 vCPUs (Intel Xeon).", "melt and quench of the insulator on the channel with PET-MAD, 10 runs (274 atoms): 552 to 1,794 s each on 16 vCPUs (AMD EPYC, Intel Xeon).", "r²SCAN relaxation of the stack in our DFT code, 10 runs (370 atoms): 168 to 828 s each on 16 vCPUs (Intel Xeon)."]}